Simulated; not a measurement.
{"step": "a step that breaks Hf48–O260 and H286–H287 and forms Zr43–H286, Al155–H286 and O260–H287, which the search gave in place of Hf–O + H₂ → Hf–H + H–O", "site": "one of the stack's own Hf–O bonds", "place": "0.0 Å into the amorphous Al₂O₃ from interface 1, orthorhombic Hf₀.₅Zr₀.₅O₂(100) under amorphous Al₂O₃", "stack": "orthorhombic Hf₀.₅Zr₀.₅O₂(100) on amorphous Al₂O₃", "model": "The clean cell has 285 atoms and is 11.3 × 11.3 Å in the plane. It repeats 13 Å of orthorhombic Hf₀.₅Zr₀.₅O₂ and 11 Å of amorphous Al₂O₃, with no vacuum. The periodic stack has 13 Å of orthorhombic Hf₀.₅Zr₀.₅O₂(100), at its own lattice, and 11 Å of amorphous Al₂O₃, with two abrupt interfaces and no hydrogen. The crystal's longest axis is normal to the interfaces, so it is polarised along them, and not across them. The glass was melted and quenched between the crystal's faces, with springs to keep the crystal whole, on the learned potential NEP89, and then annealed on the learned potential PET-MAD, while a restraint kept the layers from polarising along the normal. This one was chosen from 8 that r²SCAN relaxed, by their energies, gaps, built-in fields and odd coordinations. It was made with Hf, of which Zr then replaced half, in an ordered pattern. r²SCAN aged it by keeping whichever of 322 local disturbances lowered it, and relaxed its atoms and its period. The disorder of so small a cell leaves a built-in field of about 0.3 V/nm in the orthorhombic Hf₀.₅Zr₀.₅O₂, in r²SCAN. It is one model of many possible local structures.", "method": "Plane-wave PAW DFT in our DFT code, with waves that fade out about a cutoff of 510 eV and end at 561, the one k-point (¼, ¼, ¼) and 0.01 eV of Gaussian smearing. A model of springs sketched routes for this step, with its possible partners and the sides from which they meet. A learned potential followed those, and proposed 3 routes. The meta-GGA r²SCAN took a single point at each one's top, and relaxed the ends of the lowest 2, with all atoms free in a fixed lattice. It ran a climbing-image nudged elastic band of five inner images on 1 of them. The screened hybrid HSE06 then relaxed that route's ends and band again. The values in the double range-separated hybrid HISS are single points on HSE06's structures. The values in r²SCAN+rVV10 and the GGA RPBE are single points on r²SCAN's structures. The periodic images of each stage's fitted dipole are removed by this study's own model of layered dielectrics. Every functional's start, top and end were solved with a search for lower electronic states. This is one step at one site of one model, and another mechanism can be lower. The energies have no vibrations, tunnelling or temperature.", "known_errors": "Against 10 measured activation energies of H₂'s reaction with dangling bonds and of the H's loss, with zero-point terms, HSE06 was 0.35 eV off on average (16% of their size). That missed our marks, but beat predicting no change between like cases. The others' mean misses were: HISS 0.36 eV (17%), r²SCAN 0.39 eV (18%). At the Si and Ge of a channel, its barriers counted from H₂ in the gas were on average 0.33 eV too low (21%), and its energies to free an H atom 0.48 eV too high (18%). Some of the measured barriers count from H₂ dissolved in the oxide, which could move that first error by 0.1 eV (6%) either way. Those are all in Si, SiGe, SiC or SiO₂, and no other material's, passivant's or step's energy was checked. In 162 cases drawn at random, a wider search from another seed found a top over 0.1 eV lower in r²SCAN for 11, by up to 1.05 eV (65% of its barrier). In 124 cases, VASP's r²SCAN barrier on the same structures differed by 0.01 eV on average (0.9%).", "notes": ["The path was begun for the named step, so a more direct one between these ends can be much lower.", "In HSE06 and r²SCAN no part of the molecule ends on the bond's own Hf48.", "In HSE06 the path passes a well of at least 0.50 eV, so it is more than one step, and only one of its tops was climbed.", "In r²SCAN the path passes a well of at least 0.61 eV, so it is more than one step, and only one of its tops was climbed."], "conventions": "The reaction energy is the end's less the start's. Each is this route's own local minimum, with the reactants or the products side by side, and their lowest form can lie well under it. Atoms keep their numbers in the clean stack, but for added ones and the site's own H, which follow those, and z runs across the layers. Each near atom is given in one periodic image, so a bond may cross the cell's edge. An IAO charge is an atom's charge in our DFT code's intrinsic atomic orbitals.", "bonds_in_HSE06": {"broken": ["Hf48–O260", "H286–H287"], "formed": ["Zr43–H286", "Al155–H286", "O260–H287"]}, "barrier_eV": {"HSE06": 1.91, "HISS": 1.96, "r²SCAN": 1.98, "r²SCAN+rVV10": 1.99, "RPBE": 1.99}, "reverse_barrier_eV": {"HSE06": 1.37, "HISS": 1.4, "r²SCAN": 1.32, "r²SCAN+rVV10": 1.33, "RPBE": 1.24}, "reaction_energy_eV": {"HSE06": 0.54, "HISS": 0.56, "r²SCAN": 0.66, "r²SCAN+rVV10": 0.66, "RPBE": 0.75}, "eV over the neutral site alone and H₂ in the gas": {"start": {"HSE06": 0.37, "HISS": 0.31, "r²SCAN": 0.29, "r²SCAN+rVV10": 0.17, "RPBE": 0.69}, "top": {"HSE06": 2.28, "HISS": 2.27, "r²SCAN": 2.27, "r²SCAN+rVV10": 2.16, "RPBE": 2.69}, "end": {"HSE06": 0.91, "HISS": 0.87, "r²SCAN": 0.95, "r²SCAN+rVV10": 0.83, "RPBE": 1.45}}, "agreement_of_the_functionals": {"spread_of_the_barrier": "0.08 eV, or 4% of HSE06's barrier", "all_give_the_reaction_energy_one_sign": true}, "paths": {"HSE06": {"distance_along_it_angstrom": [0.0, 2.94, 5.97, 8.28, 10.46, 12.37, 14.43], "uncorrected_energy_eV": [0.0, 0.7, 1.91, 1.04, 1.13, 1.54, 0.54], "lengths_angstrom": {"Zr43–H286": [6.52, 4.86, 3.61, 2.43, 2.04, 1.93, 2.01], "Hf48–O260": [2.39, 2.43, 2.7, 2.48, 2.57, 3.24, 3.23], "Hf48–H286": [4.69, 3.17, 2.72, 2.32, 3.12, 3.28, 3.03], "Al155–H286": [3.35, 2.16, 2.69, 3.23, 2.07, 1.77, 1.71], "O260–H287": [3.33, 2.58, 1.96, 2.0, 1.92, 0.96, 0.97], "H286–H287": [0.74, 0.74, 0.73, 0.75, 0.76, 1.68, 3.19]}}, "r²SCAN": {"distance_along_it_angstrom": [0.0, 1.98, 3.98, 6.27, 8.68, 11.0, 13.37], "uncorrected_energy_eV": [0.0, 0.4, 0.84, 1.98, 1.07, 1.68, 0.66], "lengths_angstrom": {"Zr43–H286": [6.5, 5.37, 4.51, 3.6, 2.31, 1.92, 2.01], "Hf48–O260": [2.39, 2.42, 2.49, 2.7, 2.52, 3.05, 3.21], "Hf48–H286": [4.69, 3.41, 3.07, 2.72, 2.5, 3.24, 3.02], "Al155–H286": [3.35, 2.65, 2.06, 2.67, 3.02, 1.83, 1.7], "O260–H287": [3.36, 2.65, 2.53, 1.97, 1.88, 1.01, 0.97], "H286–H287": [0.74, 0.74, 0.74, 0.73, 0.75, 1.3, 3.19]}}}, "hydrogen's_vibrations_in_r²SCAN": {"moving_atoms_with_all_others_held": ["H286", "H287"], "harmonic_modes_per_cm": {"start": [270, 369, 476, 572, 635, 4380], "top": ["223i", 511, 726, 1052, 1206, 4444], "end": [647, 857, 910, 995, 1782, 3585], "H₂ in the gas": [4437]}, "zero_point_energy_to_add_eV": {"barrier": {"H": 0.077, "D": 0.054}, "top_over_H₂_in_the_gas": {"H": 0.22, "D": 0.15}, "reverse_barrier": {"H": -0.052, "D": -0.037}, "reaction_energy": {"H": 0.128, "D": 0.091}}}, "rates": {"about": "Estimates as (kT/h) exp(−barrier/kT), with any zero-point term above, and with no entropy or tunnelling. They are for atoms that already lie as at that end, so the supply of a reactant isn't in them. A barrier under 0.15 eV has none, nor has a path with no top between its ends, or an end that is held or that lies over a dip. The isotope ratio is from the harmonic partition functions of the modes above. An error of 0.1 eV is a factor of 18 at 125 °C, and of 6 at 400 °C.", "forward at 125 °C": {"log10_per_second": {"HSE06": -12.2, "HISS": -12.9, "r²SCAN": -13.1, "r²SCAN+rVV10": -13.2, "RPBE": -13.2}, "spread_in_decades": 1.0, "rate_over_that_with_D_for_every_moving_H": 0.8}, "forward at 400 °C": {"log10_per_second": {"HSE06": -1.7, "HISS": -2.1, "r²SCAN": -2.3, "r²SCAN+rVV10": -2.3, "RPBE": -2.3}, "spread_in_decades": 0.6, "rate_over_that_with_D_for_every_moving_H": 1.1}, "reverse at 125 °C": {"log10_per_second": {"HSE06": -3.8, "HISS": -4.1, "r²SCAN": -3.1, "r²SCAN+rVV10": -3.3, "RPBE": -2.1}, "spread_in_decades": 2.0, "rate_over_that_with_D_for_every_moving_H": 1.5}, "reverse at 400 °C": {"log10_per_second": {"HSE06": 3.3, "HISS": 3.1, "r²SCAN": 3.7, "r²SCAN+rVV10": 3.6, "RPBE": 4.3}, "spread_in_decades": 1.2, "rate_over_that_with_D_for_every_moving_H": 1.4}}, "electrons_in_HSE06": {"gap of orthorhombic Hf₀.₅Zr₀.₅O₂, eV": 5.57, "start": {"iao_charges": {"H286": 0.02, "H287": 0.01, "Hf48": 1.69, "O260": -0.92}}, "top": {"iao_charges": {"H286": 0.06, "H287": 0.04, "Hf48": 1.68, "O260": -0.96}}, "end": {"iao_charges": {"H286": -0.29, "H287": 0.42, "Hf48": 1.66, "O260": -0.78}, "localised orbitals over the valence edge of orthorhombic Hf₀.₅Zr₀.₅O₂": [{"eV": 0.58, "spin": "both", "filling": 1.0, "largest_shares": {"H286": 0.32, "O143": 0.12, "O237": 0.08, "O137": 0.07}}]}}, "ends_in_HSE06": {"start": [{"atom": "H286", "bonds_angstrom": {"H287": 0.743}}, {"atom": "H287", "bonds_angstrom": {"H286": 0.743}}, {"atom": "Hf48", "bonds_angstrom": {"O145": 2.029, "O128": 2.043, "O114": 2.086, "O138": 2.122, "O131": 2.21, "O260": 2.391, "O108": 2.698}}, {"atom": "O260", "bonds_angstrom": {"Al155": 1.74, "Al154": 1.767, "Hf48": 2.391}, "bond_angles_degrees": [97.1, 115.5, 145.5]}], "end": [{"atom": "H286", "bonds_angstrom": {"Al155": 1.706, "Zr43": 2.012}, "bond_angles_degrees": [141.8]}, {"atom": "H287", "bonds_angstrom": {"O260": 0.966}}, {"atom": "Hf48", "bonds_angstrom": {"O114": 2.002, "O145": 2.024, "O128": 2.041, "O138": 2.165, "O131": 2.201, "O108": 2.369}}, {"atom": "O260", "bonds_angstrom": {"H287": 0.966, "Al154": 1.813, "Al155": 1.842}, "bond_angles_degrees": [111.5, 112.1, 112.3]}]}, "near_atoms_in_HSE06_angstrom": {"start": {"H287": [-1.52, -1.78, 2.77], "H286": [-2.08, -1.99, 2.32], "O260": [-1.81, -0.42, -0.25], "O237": [-0.27, 1.87, 0.37], "O145": [0.89, -0.83, -1.45], "Al155": [-1.73, 0.97, 0.79], "O220": [0.8, -2.4, 1.08], "Hf48": [-0.88, -1.48, -2.18], "O218": [-1.74, 0.73, 2.55], "O137": [-0.3, 2.64, -2.08], "O267": [0.32, -0.93, 3.48], "Al154": [-3.33, -1.31, -0.22], "O131": [-0.1, -3.3, -1.2], "Al184": [-0.25, 0.69, 3.51], "O128": [-1.83, 0.03, -3.18], "Al202": [1.14, -2.2, 2.77], "O138": [-2.8, -2.23, -1.65], "Zr43": [-2.1, 2.07, -2.77], "O219": [-3.45, 1.61, 0.95], "O108": [0.84, -0.61, -4.07], "O265": [-2.39, 3.5, -0.98], "O271": [-1.18, -4.25, 1.39], "O143": [-3.85, 1.72, -1.68], "O262": [-3.91, -2.14, 1.12], "O114": [-0.46, -2.86, -3.69], "Al189": [-1.92, -4.56, 3.07], "O277": [-3.46, -3.64, 3.45], "Al158": [-4.58, -3.33, 2.1], "O263": [-1.16, -3.91, 4.59]}, "top, those over 0.1 Å from the start": {"H287": [0.0, 0.0, 0.0], "H286": [0.26, 0.28, -0.63], "O260": [-1.93, -0.28, -0.18], "O237": [-0.34, 2.05, 0.55], "O145": [1.07, -1.15, -1.59], "Al155": [-1.83, 1.11, 0.86], "Hf48": [-0.83, -1.58, -2.27], "O218": [-1.84, 0.75, 2.6], "O267": [0.2, -0.94, 3.4], "O131": [-0.22, -3.39, -1.21], "O219": [-3.54, 1.69, 0.99], "O271": [-1.24, -4.18, 1.41], "O277": [-3.46, -3.52, 3.46]}, "end, those over 0.1 Å from the start": {"H287": [-1.6, -1.2, 1.38], "H286": [-1.9, 0.9, -0.99], "O260": [-1.81, -0.77, 0.55], "Al155": [-1.77, 1.06, 0.7], "Hf48": [-0.75, -1.52, -2.42], "O218": [-1.77, 0.87, 2.53], "O267": [0.13, -0.95, 3.3], "O138": [-2.72, -2.0, -1.65], "Zr43": [-2.1, 1.99, -2.67], "O143": [-3.97, 1.84, -1.73], "O262": [-4.09, -2.24, 1.06], "O114": [-0.41, -2.94, -3.79]}}, "run_times": ["r²SCAN relaxation in our DFT code (285 atoms): 179 s on 16 vCPUs (AMD EPYC).", "r²SCAN single point with a search for lower states in our DFT code, 4 runs (285 to 287 atoms): 318 to 410 s each on 16 vCPUs (AMD EPYC, Intel Xeon 6975P-C).", "sketches of the reaction's routes from a model of springs: 4 s on 2 vCPUs (AMD EPYC).", "searches for saddles and their ends with a learned potential, and not DFT (287 atoms): 46 s on one shared H100.", "r²SCAN single point in our DFT code, 3 runs (287 atoms): 56 to 250 s each on 16 vCPUs (AMD EPYC, Intel Xeon).", "r²SCAN relaxation of a reaction's end in our DFT code, 4 runs (287 atoms): 190 to 791 s each on 16 vCPUs (AMD EPYC, Intel Xeon).", "r²SCAN elastic band in our DFT code (287 atoms): 3,527 s on 16 vCPUs (Intel Xeon).", "HSE06 relaxation in our DFT code (285 atoms): 685 s on 16 vCPUs (AMD EPYC).", "HSE06 single point with a search for lower states in our DFT code (285 atoms): 51 s on one H200.", "HSE06 relaxation of a reaction's end in our DFT code, 2 runs (287 atoms): 988 to 1,103 s each on 16 vCPUs (AMD EPYC 9755, Intel Xeon).", "HSE06 elastic band in our DFT code (287 atoms): 4,860 s on 32 vCPUs (AMD EPYC).", "HSE06 single point with a search for lower states in our DFT code, 3 runs (287 atoms): 1,451 to 1,636 s each on 32 vCPUs (Intel Xeon).", "HISS single point with a search for lower states in our DFT code, 3 runs (287 atoms): 1,183 to 2,086 s each on 32 vCPUs (AMD EPYC, Intel Xeon).", "HISS single point with a search for lower states in our DFT code (285 atoms): 72 s on one H200.", "RPBE single point with a search for lower states in our DFT code, 4 runs (285 to 287 atoms): 128 to 220 s each on 16 vCPUs (AMD EPYC, Intel Xeon).", "r²SCAN+rVV10 single point with a search for lower states in our DFT code, 4 runs (285 to 287 atoms): 173 to 595 s each on 16 vCPUs (AMD EPYC, Intel Xeon).", "r²SCAN displacements of hydrogen in our DFT code, 3 runs (287 atoms): 509 to 885 s each on 16 vCPUs (AMD EPYC, AMD EPYC 9755, Intel Xeon)."]}